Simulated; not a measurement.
{"material": "amorphous Hf₀.₇Ge₀.₃O₁.₄₅N₀.₃₆ on 4H-SiC", "family": "amorphous insulators on GaN and silicon carbide", "design": {"channel": "4H-SiC", "host": "Hf", "guest": "Ge", "share": 0.3, "nitrogen": 0.2}, "what": "one cell of amorphous Hf₀.₇Ge₀.₃O₁.₄₅N₀.₃₆", "formula": "Hf26Ge11N14O53", "method": "Quenched from the melt with the learned potential PET-MAD, which also gave the vibrations, and relaxed with its cell in r²SCAN (our DFT code). The gap with vibrations is from one snapshot, so its difference from the gap at rest is noisy. A gap is at Γ. It passes over one filled level for every 20 anions, and up to as many empty ones that are spread over fewer than ten atoms. The optical permittivity is from r²SCAN in VASP.", "check_against_measurements": {"summary": "Barriers for holes were compared with 18 photoemission values from three groups, mostly of simple oxides on GaN. A change of insulator within one group's values was 0.63 eV off, against 1.03 eV for predicting no change, but among the metal oxides alone it was hardly better than predicting no change. Barriers for electrons failed the same check (1.6 eV off, no better than no change), and oxynitrides, the interface's own dipole and the other properties are unchecked.", "properties": {"barrier for holes": {"bar": "missed, with an error in a change of 0.63 eV, where 0.5 was allowed and predicting no change gives 1.03", "least_change_taken_as_resolved": "0.65 eV"}}, "failed": {"barrier for electrons": "an error in a change of 1.63 eV, against a bar of 0.50 and 1.60 for predicting no change"}}, "known_limit": "Against 12 measured cases on GaN and SiC, ten of this method's conduction edges were within about 0.8 eV, as often high as low. MgO's was about 3 eV too low, and that of an oxide of Al and Ti 1.5 eV too high. So a change in the barrier for electrons between insulators was no better than predicting none.", "caveats": ["By our own rule, a cell is partly crystallised if its cations' strongest Bragg peak is over half a perfect crystal's. Glassy ones have 0.15 to 0.4 of it, and some lie between.", "The hybrid's gaps of these glasses can miss those of real films by about 2 eV either way. Silica's is 9.9 eV against a measured 8.9 (Afanas'ev and Stesmans, 2000), and MgO's barriers on GaN are 2.3 eV for holes and 0.1 for electrons, against a measured 1.2 and 2.8 (Supardan and colleagues, 2019)."], "quench_ps": 13.8, "partly_crystallised": false, "density_g_cm3": 7.471, "optical_permittivity_zz": 4.015, "gap_ev": {"r2scan": 3.249, "hse06": 4.115, "dielectric_dependent_pbe0": 4.847, "dielectric_dependent_pbe0_with_vibrations": 4.903}, "cations": {"Ge": {"anions_around": 4.0, "median_bond_angstrom": 1.793}, "Hf": {"anions_around": 6.308, "median_bond_angstrom": 2.117}}, "largest_force_left_ev_angstrom": 0.031, "structure_from_learned_potential": {"lattice_angstrom": [[11.312, 0.0, 0.0], [0.0, 11.312, 0.0], [0.0, 0.0, 11.312]], "sites_fractional": [["O", 0.3349, 0.7104, 0.9276], ["Ge", 0.9096, 0.3818, 0.8158], ["Hf", 0.552, 0.2843, 0.3652], ["Hf", 0.7427, 0.3736, 0.0189], ["O", 0.4402, 0.401, 0.4364], ["O", 0.5367, 0.4391, 0.8461], ["O", 0.1216, 0.9076, 0.1699], ["Ge", 0.3008, 0.4203, 0.5065], ["Ge", 0.7465, 0.5986, 0.1432], ["Hf", 0.395, 0.5426, 0.2864], ["O", 0.6974, 0.048, 0.0546], ["N", 0.7949, 0.4772, 0.8756], ["Hf", 0.1812, 0.4063, 0.0286], ["Hf", 0.3697, 0.5628, 0.8158], ["O", 0.5344, 0.5961, 0.4037], ["O", 0.4171, 0.1676, 0.3839], ["O", 0.7301, 0.7268, 0.7792], ["O", 0.8705, 0.9139, 0.9435], ["Hf", 0.1099, 0.7257, 0.1719], ["O", 0.8877, 0.2662, 0.9274], ["Hf", 0.5793, 0.8322, 0.7276], ["Ge", 0.9677, 0.2225, 0.0605], ["O", 0.3081, 0.9715, 0.3918], ["O", 0.4193, 0.1601, 0.1352], ["N", 0.5132, 0.6556, 0.7603], ["Hf", 0.9042, 0.6611, 0.3971], ["O", 0.6468, 0.9487, 0.8528], ["Hf", 0.616, 0.7463, 0.3572], ["O", 0.3728, 0.7194, 0.5285], ["Hf", 0.7187, 0.8621, 0.0049], ["N", 0.4473, 0.1071, 0.8575], ["O", 0.8776, 0.8575, 0.6444], ["Hf", 0.4152, 0.7649, 0.0794], ["N", 0.7499, 0.6354, 0.293], ["O", 0.2355, 0.9443, 0.9373], ["N", 0.0543, 0.4481, 0.8639], ["O", 0.0846, 0.5455, 0.0944], ["Hf", 0.0453, 0.9039, 0.6055], ["O", 0.784, 0.8224, 0.417], ["O", 0.34, 0.4538, 0.9507], ["N", 0.0617, 0.3193, 0.1368], ["Hf", 0.3944, 0.8965, 0.5343], ["Hf", 0.9458, 0.6011, 0.9726], ["O", 0.6303, 0.5146, 0.0546], ["O", 0.5208, 0.386, 0.2233], ["O", 0.5949, 0.7621, 0.5602], ["Ge", 0.4464, 0.1075, 0.6927], ["O", 0.8345, 0.6136, 0.5649], ["O", 0.505, 0.6868, 0.2111], ["Ge", 0.8507, 0.7138, 0.6836], ["O", 0.0438, 0.7527, 0.4976], ["N", 0.0311, 0.0819, 0.0567], ["Hf", 0.2495, 0.8205, 0.8002], ["N", 0.0522, 0.7453, 0.0015], ["O", 0.5166, 0.8999, 0.3785], ["O", 0.5392, 0.9951, 0.6254], ["O", 0.2678, 0.2452, 0.9955], ["N", 0.8586, 0.4811, 0.1169], ["O", 0.7066, 0.3055, 0.4422], ["Hf", 0.6223, 0.1212, 0.9022], ["N", 0.8799, 0.0316, 0.2609], ["O", 0.8206, 0.2392, 0.1402], ["O", 0.4035, 0.8676, 0.7351], ["O", 0.368, 0.4868, 0.6419], ["O", 0.3065, 0.4269, 0.1672], ["Hf", 0.5153, 0.5918, 0.5809], ["Hf", 0.9884, 0.4524, 0.2354], ["Hf", 0.4462, 0.0285, 0.2783], ["Hf", 0.2207, 0.1244, 0.4583], ["N", 0.2159, 0.6464, 0.7407], ["O", 0.1308, 0.1237, 0.3044], ["Ge", 0.7515, 0.1058, 0.1904], ["Hf", 0.7984, 0.4192, 0.5373], ["O", 0.8945, 0.3483, 0.6676], ["Ge", 0.0459, 0.0383, 0.2113], ["O", 0.9018, 0.4666, 0.3953], ["Ge", 0.088, 0.5522, 0.7429], ["O", 0.5991, 0.2657, 0.0168], ["O", 0.2217, 0.2917, 0.5145], ["O", 0.5672, 0.7553, 0.9746], ["Ge", 0.5855, 0.3516, 0.7232], ["O", 0.6779, 0.2395, 0.7866], ["O", 0.6226, 0.1249, 0.2753], ["Hf", 0.1987, 0.6643, 0.5402], ["N", 0.6424, 0.4627, 0.6248], ["O", 0.0807, 0.9003, 0.7825], ["O", 0.4061, 0.9382, 0.1173], ["O", 0.2177, 0.8477, 0.6076], ["O", 0.9488, 0.7866, 0.2588], ["O", 0.3224, 0.0652, 0.6088], ["Hf", 0.4342, 0.3303, 0.0738], ["O", 0.483, 0.2542, 0.6503], ["O", 0.0785, 0.0541, 0.5339], ["O", 0.2847, 0.6844, 0.1839], ["Hf", 0.0409, 0.9181, 0.9598], ["Hf", 0.646, 0.5992, 0.884], ["Ge", 0.8304, 0.8818, 0.2815], ["N", 0.7879, 0.6888, 0.0159], ["N", 0.2618, 0.5442, 0.4125], ["O", 0.0491, 0.6062, 0.3005], ["O", 0.9587, 0.6473, 0.7787], ["O", 0.7008, 0.8628, 0.1942], ["O", 0.0915, 0.5209, 0.5931], ["Hf", 0.3319, 0.0797, 0.9957]]}, "structure_after_r2scan": {"lattice_angstrom": [[11.413, -0.037, -0.063], [-0.037, 11.445, -0.152], [-0.063, -0.152, 11.036]], "sites_fractional": [["O", 0.3269, 0.7182, 0.9281], ["Ge", 0.9142, 0.3807, 0.8098], ["Hf", 0.5481, 0.2915, 0.364], ["Hf", 0.7425, 0.3668, 0.0098], ["O", 0.4597, 0.3983, 0.4739], ["O", 0.5511, 0.4229, 0.8621], ["O", 0.1137, 0.909, 0.175], ["Ge", 0.3066, 0.4164, 0.5039], ["Ge", 0.7444, 0.5923, 0.1456], ["Hf", 0.3892, 0.5576, 0.2722], ["O", 0.7015, 0.0431, 0.0592], ["N", 0.8014, 0.4761, 0.8706], ["Hf", 0.1818, 0.4078, 0.0199], ["Hf", 0.3578, 0.5736, 0.8133], ["O", 0.5277, 0.5942, 0.3969], ["O", 0.4187, 0.1729, 0.3889], ["O", 0.7273, 0.7237, 0.7814], ["O", 0.8704, 0.9057, 0.9437], ["Hf", 0.1082, 0.7293, 0.1753], ["O", 0.8959, 0.2681, 0.9228], ["Hf", 0.5737, 0.8224, 0.7328], ["Ge", 0.9697, 0.222, 0.0591], ["O", 0.31, 0.9766, 0.3883], ["O", 0.4176, 0.1686, 0.1391], ["N", 0.5108, 0.6442, 0.7608], ["Hf", 0.9019, 0.6614, 0.3967], ["O", 0.6486, 0.9464, 0.8517], ["Hf", 0.614, 0.7462, 0.3629], ["O", 0.366, 0.7201, 0.5166], ["Hf", 0.7194, 0.8562, 0.004], ["N", 0.4517, 0.1046, 0.864], ["O", 0.8784, 0.858, 0.6484], ["Hf", 0.4174, 0.7752, 0.0767], ["N", 0.7441, 0.6328, 0.2986], ["O", 0.2329, 0.9486, 0.9404], ["N", 0.0569, 0.4518, 0.8552], ["O", 0.0861, 0.5471, 0.0928], ["Hf", 0.0431, 0.9062, 0.6038], ["O", 0.784, 0.8227, 0.4219], ["O", 0.3377, 0.4533, 0.9338], ["N", 0.0662, 0.3219, 0.1306], ["Hf", 0.3914, 0.8934, 0.5314], ["Hf", 0.9424, 0.5991, 0.9731], ["O", 0.6329, 0.5071, 0.0551], ["O", 0.5043, 0.3957, 0.2281], ["O", 0.5919, 0.7502, 0.5611], ["Ge", 0.4519, 0.1011, 0.6963], ["O", 0.8302, 0.6154, 0.5647], ["O", 0.5061, 0.694, 0.205], ["Ge", 0.8482, 0.7177, 0.6864], ["O", 0.0405, 0.7555, 0.4958], ["N", 0.0263, 0.0808, 0.0579], ["Hf", 0.2448, 0.8267, 0.7976], ["N", 0.0499, 0.7439, 0.0028], ["O", 0.515, 0.8998, 0.3789], ["O", 0.5371, 0.9851, 0.6272], ["O", 0.2718, 0.2489, 0.9898], ["N", 0.8602, 0.4794, 0.1161], ["O", 0.7058, 0.3171, 0.4338], ["Hf", 0.6258, 0.1151, 0.9096], ["N", 0.8794, 0.0302, 0.2667], ["O", 0.8235, 0.2378, 0.1389], ["O", 0.4008, 0.8589, 0.7334], ["O", 0.3577, 0.4902, 0.6454], ["O", 0.3069, 0.4385, 0.1521], ["Hf", 0.5136, 0.573, 0.5768], ["Hf", 0.9951, 0.4549, 0.2324], ["Hf", 0.4519, 0.0336, 0.2822], ["Hf", 0.2229, 0.1238, 0.4627], ["N", 0.2073, 0.6546, 0.733], ["O", 0.1309, 0.1289, 0.3063], ["Ge", 0.755, 0.1086, 0.1969], ["Hf", 0.8009, 0.4247, 0.534], ["O", 0.8953, 0.3431, 0.6576], ["Ge", 0.0415, 0.041, 0.2159], ["O", 0.9021, 0.4714, 0.39], ["Ge", 0.0828, 0.5571, 0.7347], ["O", 0.6018, 0.2588, 0.0321], ["O", 0.2269, 0.291, 0.5181], ["O", 0.5626, 0.7617, 0.9669], ["Ge", 0.5973, 0.3432, 0.7301], ["O", 0.691, 0.2404, 0.8069], ["O", 0.6249, 0.1277, 0.2803], ["Hf", 0.1947, 0.6643, 0.5296], ["N", 0.649, 0.4621, 0.6382], ["O", 0.0778, 0.9017, 0.7831], ["O", 0.4101, 0.9463, 0.1165], ["O", 0.2141, 0.8501, 0.6033], ["O", 0.9417, 0.7825, 0.255], ["O", 0.3234, 0.0636, 0.6153], ["Hf", 0.4364, 0.334, 0.0637], ["O", 0.5005, 0.2416, 0.6541], ["O", 0.0813, 0.0546, 0.5358], ["O", 0.2853, 0.6939, 0.1858], ["Hf", 0.0381, 0.9156, 0.9635], ["Hf", 0.6488, 0.5876, 0.878], ["Ge", 0.829, 0.8816, 0.285], ["N", 0.7822, 0.6825, 0.0165], ["N", 0.268, 0.5333, 0.4065], ["O", 0.0526, 0.611, 0.3056], ["O", 0.9557, 0.648, 0.7782], ["O", 0.7001, 0.8604, 0.1954], ["O", 0.0848, 0.525, 0.5804], ["Hf", 0.3311, 0.084, 0.9983]]}, "run_times": ["r²SCAN and HSE06 on the channel's crystal in our DFT code (8 atoms): 8 s on 16 vCPUs (Intel Xeon).", "melt, quench and vibrations of the glass with PET-MAD, 6 runs (104 atoms): 979 to 2,378 s each on 4 vCPUs (AMD EPYC, Intel Xeon).", "r²SCAN relaxation of the glass in our DFT code, 6 runs (104 atoms): 455 to 1,725 s each on 16 vCPUs (Intel Xeon).", "levels of the glass in our DFT code, once with HSE06 and twice with dielectric-dependent PBE0, 6 runs (104 atoms): 422 to 875 s each on 16 vCPUs (AMD EPYC, Intel Xeon).", "melt and quench of the insulator on the channel with PET-MAD, 10 runs (283 atoms): 790 to 2,731 s each on 16 vCPUs (AMD EPYC, Intel Xeon).", "r²SCAN relaxation of the stack in our DFT code, 10 runs (379 atoms): 293 to 1,492 s each on 16 vCPUs (Intel Xeon)."]}